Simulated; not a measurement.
{"formula": "Mn3GeO4", "space_group": "Pmn2_1", "property": "orbital make-up of the electronic states", "method": {"name": "r²SCAN+U (U = 1.7 eV on Mn), with Löwdin's projections of the states", "program": "our DFT code", "known_error": "In our tests on eleven compounds of Cr to Ni, VASP's U, which acts on other orbitals than our DFT code's, gave the d states 1 to 9 points more of the valence edge, in one made the lowest empty state another band's, and moved the d states' centre up by up to 0.4 eV and the anion's p down by up to 0.6 in the five where those were compared, while another choice of orbitals often changes a share by 10 to 60% of itself."}, "notes": ["Our DFT code projects the states on free atoms' orbitals, made orthogonal by Löwdin's method, and our own script averages over energy, so counts and shares are approximate.", "A shell's centre is the mean energy of the middle 80% of its filled states, over all its element's atoms, and its marks are the means around their 10% and 90% points. Its count includes its share of the bonds, so a formally empty shell has one too.", "What a shell has below the lowest energy that is counted, as in the 2s bands of N, O and F, is left out, so its count can be short.", "Energies are from the valence-band top, and states are counted down to −12 eV, or −17 for Ge 4s. A shell may have gaps between its marks, so its centre is a mean and needn't be a level. Weight in a distant band can pull a mark far out, and the centre too.", "The U lowers the filled states of the shell that it acts on and raises the empty ones, so these figures depend on its size.", "The shares of the highest filled and the lowest empty state are means over any states that are degenerate with them. Those within 0.3 eV can differ, since a flatter band nearby can outweigh that state.", "The remaining notes are on the crystal's structure and ground state.", "A non-collinear magnetic order, of which none was calculated, may be lower.", "In our tests on oxides, the gap in r²SCAN with a U missed measured ones by 0.5 eV on average, and was about as often too wide as too narrow.", "r²SCAN+U can choose the wrong magnetic order, or give one to a crystal that really has none."], "caution": "Some of these results are doubtful; see the notes after them.", "structure": {"cell": {"a": 6.471, "b": 5.523, "c": 6.186}, "sites": [["Mn", "2a", 0, 0.1713, 0], ["Mn", "4b", 0.2373, 0.34, 0.4937], ["Ge", "2a", 0, 0.8338, 0.5265], ["O", "2a", 0, 0.1529, 0.6556], ["O", "2a", 0, 0.8241, 0.0289], ["O", "4b", 0.2399, 0.6749, 0.6531]], "relaxed_in": "r²SCAN+U (U = 1.7 eV on Mn)", "starting_structure": "a calculated one from the Alexandria database"}, "values": {"filled_shells": {"Mn 3d": {"electrons_per_atom": 5.2, "centre_eV": -3.03, "lower_mark_eV": -5.4, "upper_mark_eV": -1.1}, "Ge 4s": {"electrons_per_atom": 1.5, "centre_eV": -5.48, "lower_mark_eV": -8.5, "upper_mark_eV": -0.2}, "Ge 4p": {"electrons_per_atom": 1.4, "centre_eV": -4.06, "lower_mark_eV": -6.0, "upper_mark_eV": -0.4}, "O 2p": {"electrons_per_atom": 5.2, "centre_eV": -4.2, "lower_mark_eV": -6.3, "upper_mark_eV": -1.1}}, "shares_within_0.3_eV_of_the_valence_band_top_percent": {"O 2p": 48, "Ge 4s": 20, "Mn 3d": 17, "Ge 4p": 11, "the rest": 5}, "shares_within_0.3_eV_of_the_conduction_band_bottom_percent": {"Ge 4p": 30, "O 2p": 15, "Mn 3d": 13, "Ge 4s": 2, "the rest": 40}, "shares_of_the_highest_filled_state_percent": {"O 2p": 51, "Mn 3d": 18, "Ge 4s": 17, "Ge 4p": 11, "the rest": 2}, "shares_of_the_lowest_empty_state_percent": {"Ge 4p": 30, "O 2p": 15, "Mn 3d": 13, "Ge 4s": 3, "the rest": 40}}, "ground_state": {"method": "r²SCAN+U", "program": "our DFT code", "energy_above_hull_meV_per_atom": 177, "magnetic_order": "antiferromagnetic"}, "notes_on_the_results": {"notes": ["The rest of the states lies in shells that aren't named, such as most elements' outer s, or in no orbital, as between the atoms. At the conduction-band bottom it is so large that the named shells are a poor description. Most metals' empty p shells aren't projected on, so their neighbours' counts and shares take in part of that weight.", "The remaining notes are on the crystal's structure and ground state.", "In its magnetic order, a distortion shifts atoms by up to 0.05 Å, which is averaged out in the structure that is given."]}, "run_times": {"this_property": ["Our DFT code, r²SCAN+U single point with density of states (32 atoms, 60 k-points, 450-point k-mesh for the density of states, spin-polarised): 5.0 min on 16 vCPUs (AMD EPYC)."]}}